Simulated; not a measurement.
{"material": "amorphous Si₀.₉P₀.₁O₂.₀₅ on GaN", "family": "amorphous insulators on GaN and silicon carbide", "design": {"channel": "GaN", "host": "Si", "guest": "P", "share": 0.1, "nitrogen": 0}, "what": "one periodic stack of amorphous Si₀.₉P₀.₁O₂.₀₅ and GaN(0001), with two interfaces", "formula": "Ga120H18N120O91P4Si36", "method": "Quenched from the melt with the learned potential PET-MAD, and partly relaxed in r²SCAN with the channel's inner planes held. The barriers use this stack's line-up, HSE06 edges for the channel, and dielectric-dependent PBE0 edges for the vibrating glass. The channel is two mirrored halves, whose backs are capped with hydrogen and face each other across a gap.", "check_against_measurements": {"summary": "Barriers for holes were compared with 18 photoemission values from three groups, mostly of simple oxides on GaN. A change of insulator within one group's values was 0.63 eV off, against 1.03 eV for predicting no change, but among the metal oxides alone it was hardly better than predicting no change. Barriers for electrons failed the same check (1.6 eV off, no better than no change), and oxynitrides, the interface's own dipole and the other properties are unchecked.", "properties": {"barrier for holes": {"bar": "missed, with an error in a change of 0.63 eV, where 0.5 was allowed and predicting no change gives 1.03", "least_change_taken_as_resolved": "0.65 eV"}}, "failed": {"barrier for electrons": "an error in a change of 1.63 eV, against a bar of 0.50 and 1.60 for predicting no change"}}, "known_limit": "Against 12 measured cases on GaN and SiC, ten of this method's conduction edges were within about 0.8 eV, as often high as low. MgO's was about 3 eV too low, and that of an oxide of Al and Ti 1.5 eV too high. So a change in the barrier for electrons between insulators was no better than predicting none.", "caveats": ["By our own rule, a cell is partly crystallised if its cations' strongest Bragg peak is over half a perfect crystal's. Glassy ones have 0.15 to 0.4 of it, and some lie between.", "The hybrid's gaps of these glasses can miss those of real films by about 2 eV either way. Silica's is 9.9 eV against a measured 8.9 (Afanas'ev and Stesmans, 2000), and MgO's barriers on GaN are 2.3 eV for holes and 0.1 for electrons, against a measured 1.2 and 2.8 (Supardan and colleagues, 2019)."], "against_photoemission": "This very pair wasn't compared. In the check's SiO₂ on GaN, the barrier for holes is within 0.1 eV of the median of 2 series of measurements (whose values span 1.2 eV). This design may miss by another amount.", "quench_ps": 13.8, "partly_crystallised": false, "strongest_bragg_peak_of_the_cations": 0.198, "barriers_ev": {"electrons": 3.185, "holes": 3.379}, "r2scan_gap_at_one_k_point_ev": 2.067, "largest_force_left_ev_angstrom": 0.032, "structure_from_learned_potential": {"lattice_angstrom": [[9.567, 5.524, 0.0], [-9.567, 5.524, 0.0], [0.0, 0.0, 47.346]], "sites_fractional": [["Ga", 0.9986, 0.504, 0.594], ["Ga", 0.1715, 0.8313, 0.5949], ["Ga", 0.0052, 0.0019, 0.5915], ["Ga", 0.1681, 0.3387, 0.5897], ["Ga", 0.3382, 0.6702, 0.5915], ["Ga", 0.3428, 0.1689, 0.5904], ["Ga", 0.4998, 0.5005, 0.59], ["Ga", 0.6742, 0.8371, 0.5945], ["Ga", 0.498, 0.9987, 0.5964], ["Ga", 0.6655, 0.3382, 0.5938], ["Ga", 0.8367, 0.6692, 0.5891], ["Ga", 0.8419, 0.1713, 0.5943], ["N", 0.1685, 0.6649, 0.5795], ["N", 0.3342, 0.9962, 0.5788], ["N", 0.1728, 0.1706, 0.5797], ["N", 0.3358, 0.504, 0.5766], ["N", 0.5075, 0.8369, 0.5802], ["N", 0.5041, 0.338, 0.5773], ["N", 0.6683, 0.6687, 0.5788], ["N", 0.8379, 0.0045, 0.5791], ["N", 0.6684, 0.1679, 0.5827], ["N", 0.8339, 0.5011, 0.5778], ["N", 0.0074, 0.8338, 0.5785], ["N", 0.0003, 0.3389, 0.5788], ["Ga", 0.1663, 0.6661, 0.5384], ["Ga", 0.3333, 0.998, 0.5382], ["Ga", 0.1677, 0.1669, 0.5378], ["Ga", 0.3337, 0.5011, 0.5366], ["Ga", 0.5016, 0.8344, 0.5387], ["Ga", 0.5013, 0.3342, 0.537], ["Ga", 0.6666, 0.6675, 0.5376], ["Ga", 0.8333, 0.0006, 0.5382], ["Ga", 0.6665, 0.1664, 0.5396], ["Ga", 0.8334, 0.4994, 0.5375], ["Ga", 0.0022, 0.8335, 0.5376], ["Ga", 0.9991, 0.3344, 0.5379], ["N", 0.0, 0.5, 0.5242], ["N", 0.1667, 0.8333, 0.5242], ["N", 0.0, 0.0, 0.5242], ["N", 0.1667, 0.3333, 0.5242], ["N", 0.3333, 0.6667, 0.5242], ["N", 0.3333, 0.1667, 0.5242], ["N", 0.5, 0.5, 0.5242], ["N", 0.6667, 0.8333, 0.5242], ["N", 0.5, 0.0, 0.5242], ["N", 0.6667, 0.3333, 0.5242], ["N", 0.8333, 0.6667, 0.5242], ["N", 0.8333, 0.1667, 0.5242], ["Ga", 0.0, 0.5, 0.4829], ["Ga", 0.1667, 0.8333, 0.4829], ["Ga", 0.0, 0.0, 0.4829], ["Ga", 0.1667, 0.3333, 0.4829], ["Ga", 0.3333, 0.6667, 0.4829], ["Ga", 0.3333, 0.1667, 0.4829], ["Ga", 0.5, 0.5, 0.4829], ["Ga", 0.6667, 0.8333, 0.4829], ["Ga", 0.5, 0.0, 0.4829], ["Ga", 0.6667, 0.3333, 0.4829], ["Ga", 0.8333, 0.6667, 0.4829], ["Ga", 0.8333, 0.1667, 0.4829], ["N", 0.1667, 0.6667, 0.4694], ["N", 0.3333, 1.0, 0.4694], ["N", 0.1667, 0.1667, 0.4694], ["N", 0.3333, 0.5, 0.4694], ["N", 0.5, 0.8333, 0.4694], ["N", 0.5, 0.3333, 0.4694], ["N", 0.6667, 0.6667, 0.4694], ["N", 0.8333, 1.0, 0.4694], ["N", 0.6667, 0.1667, 0.4694], ["N", 0.8333, 0.5, 0.4694], ["N", 0.0, 0.8333, 0.4694], ["N", 1.0, 0.3333, 0.4694], ["Ga", 0.1667, 0.6667, 0.428], ["Ga", 0.3333, 1.0, 0.428], ["Ga", 0.1667, 0.1667, 0.428], ["Ga", 0.3333, 0.5, 0.428], ["Ga", 0.5, 0.8333, 0.428], ["Ga", 0.5, 0.3333, 0.428], ["Ga", 0.6667, 0.6667, 0.428], ["Ga", 0.8333, 1.0, 0.428], ["Ga", 0.6667, 0.1667, 0.428], ["Ga", 0.8333, 0.5, 0.428], ["Ga", 0.0, 0.8333, 0.428], ["Ga", 1.0, 0.3333, 0.428], ["N", 0.0, 0.5, 0.4145], ["N", 0.1667, 0.8333, 0.4145], ["N", 0.0, 0.0, 0.4145], ["N", 0.1667, 0.3333, 0.4145], ["N", 0.3333, 0.6667, 0.4145], ["N", 0.3333, 0.1667, 0.4145], ["N", 0.5, 0.5, 0.4145], ["N", 0.6667, 0.8333, 0.4145], ["N", 0.5, 0.0, 0.4145], ["N", 0.6667, 0.3333, 0.4145], ["N", 0.8333, 0.6667, 0.4145], ["N", 0.8333, 0.1667, 0.4145], ["Ga", 0.0, 0.5, 0.3732], ["Ga", 0.1667, 0.8333, 0.3732], ["Ga", 0.0, 0.0, 0.3732], ["Ga", 0.1667, 0.3333, 0.3732], ["Ga", 0.3333, 0.6667, 0.3732], ["Ga", 0.3333, 0.1667, 0.3732], ["Ga", 0.5, 0.5, 0.3732], ["Ga", 0.6667, 0.8333, 0.3732], ["Ga", 0.5, 0.0, 0.3732], ["Ga", 0.6667, 0.3333, 0.3732], ["Ga", 0.8333, 0.6667, 0.3732], ["Ga", 0.8333, 0.1667, 0.3732], ["N", 0.1667, 0.6667, 0.3597], ["N", 0.3333, 1.0, 0.3597], ["N", 0.1667, 0.1667, 0.3597], ["N", 0.3333, 0.5, 0.3597], ["N", 0.5, 0.8333, 0.3597], ["N", 0.5, 0.3333, 0.3597], ["N", 0.6667, 0.6667, 0.3597], ["N", 0.8333, 1.0, 0.3597], ["N", 0.6667, 0.1667, 0.3597], ["N", 0.8333, 0.5, 0.3597], ["N", 0.0, 0.8333, 0.3597], ["N", 1.0, 0.3333, 0.3597], ["H", 0.3333, 1.0, 0.3381], ["H", 0.1667, 0.1667, 0.3381], ["H", 0.3333, 0.5, 0.3381], ["H", 0.5, 0.8333, 0.3381], ["H", 0.6667, 0.6667, 0.3381], ["H", 0.6667, 0.1667, 0.3381], ["H", 0.8333, 0.5, 0.3381], ["H", 0.0, 0.8333, 0.3381], ["H", 1.0, 0.3333, 0.3381], ["Ga", 0.0273, 0.5126, 0.9981], ["Ga", 0.1643, 0.83, 0.0012], ["Ga", 0.0017, 0.0031, 0.0021], ["Ga", 0.1767, 0.3472, 0.9961], ["Ga", 0.3173, 0.6469, 0.0007], ["Ga", 0.3241, 0.181, 0.9996], ["Ga", 0.5082, 0.507, 0.0004], ["Ga", 0.6672, 0.8294, 0.0011], ["Ga", 0.504, 0.9977, 0.996], ["Ga", 0.6662, 0.3437, 0.9952], ["Ga", 0.8417, 0.6716, 0.0003], ["Ga", 0.8303, 0.1675, 0.0069], ["N", 0.1743, 0.6755, 0.0173], ["N", 0.3361, 0.0077, 0.0082], ["N", 0.1601, 0.1695, 0.0153], ["N", 0.343, 0.4986, 0.015], ["N", 0.4941, 0.8257, 0.0109], ["N", 0.5004, 0.3343, 0.0128], ["N", 0.6741, 0.6704, 0.0149], ["N", 0.8286, 0.9991, 0.0144], ["N", 0.6626, 0.1712, 0.0111], ["N", 0.8429, 0.5009, 0.0101], ["N", 0.0038, 0.8375, 0.0151], ["N", 0.9984, 0.33, 0.0132], ["Ga", 0.1672, 0.667, 0.0565], ["Ga", 0.3334, 0.001, 0.0533], ["Ga", 0.1661, 0.1678, 0.0553], ["Ga", 0.3342, 0.4992, 0.055], ["Ga", 0.498, 0.8313, 0.0537], ["Ga", 0.5002, 0.3338, 0.0541], ["Ga", 0.6673, 0.6666, 0.0553], ["Ga", 0.8331, 0.9987, 0.0559], ["Ga", 0.6641, 0.168, 0.0543], ["Ga", 0.8353, 0.4998, 0.053], ["Ga", 0.0003, 0.8333, 0.0554], ["Ga", 0.0027, 0.335, 0.0547], ["N", 0.0, 0.5, 0.0684], ["N", 0.1667, 0.8333, 0.0684], ["N", 0.0, 0.0, 0.0684], ["N", 0.1667, 0.3333, 0.0684], ["N", 0.3333, 0.6667, 0.0684], ["N", 0.3333, 0.1667, 0.0684], ["N", 0.5, 0.5, 0.0684], ["N", 0.6667, 0.8333, 0.0684], ["N", 0.5, 0.0, 0.0684], ["N", 0.6667, 0.3333, 0.0684], ["N", 0.8333, 0.6667, 0.0684], ["N", 0.8333, 0.1667, 0.0684], ["Ga", 0.0, 0.5, 0.1097], ["Ga", 0.1667, 0.8333, 0.1097], ["Ga", 0.0, 0.0, 0.1097], ["Ga", 0.1667, 0.3333, 0.1097], ["Ga", 0.3333, 0.6667, 0.1097], ["Ga", 0.3333, 0.1667, 0.1097], ["Ga", 0.5, 0.5, 0.1097], ["Ga", 0.6667, 0.8333, 0.1097], ["Ga", 0.5, 0.0, 0.1097], ["Ga", 0.6667, 0.3333, 0.1097], ["Ga", 0.8333, 0.6667, 0.1097], ["Ga", 0.8333, 0.1667, 0.1097], ["N", 0.1667, 0.6667, 0.1232], ["N", 0.3333, 1.0, 0.1232], ["N", 0.1667, 0.1667, 0.1232], ["N", 0.3333, 0.5, 0.1232], ["N", 0.5, 0.8333, 0.1232], ["N", 0.5, 0.3333, 0.1232], ["N", 0.6667, 0.6667, 0.1232], ["N", 0.8333, 1.0, 0.1232], ["N", 0.6667, 0.1667, 0.1232], ["N", 0.8333, 0.5, 0.1232], ["N", 0.0, 0.8333, 0.1232], ["N", 1.0, 0.3333, 0.1232], ["Ga", 0.1667, 0.6667, 0.1646], ["Ga", 0.3333, 1.0, 0.1646], ["Ga", 0.1667, 0.1667, 0.1646], ["Ga", 0.3333, 0.5, 0.1646], ["Ga", 0.5, 0.8333, 0.1646], ["Ga", 0.5, 0.3333, 0.1646], ["Ga", 0.6667, 0.6667, 0.1646], ["Ga", 0.8333, 1.0, 0.1646], ["Ga", 0.6667, 0.1667, 0.1646], ["Ga", 0.8333, 0.5, 0.1646], ["Ga", 0.0, 0.8333, 0.1646], ["Ga", 1.0, 0.3333, 0.1646], ["N", 0.0, 0.5, 0.1781], ["N", 0.1667, 0.8333, 0.1781], ["N", 0.0, 0.0, 0.1781], ["N", 0.1667, 0.3333, 0.1781], ["N", 0.3333, 0.6667, 0.1781], ["N", 0.3333, 0.1667, 0.1781], ["N", 0.5, 0.5, 0.1781], ["N", 0.6667, 0.8333, 0.1781], ["N", 0.5, 0.0, 0.1781], ["N", 0.6667, 0.3333, 0.1781], ["N", 0.8333, 0.6667, 0.1781], ["N", 0.8333, 0.1667, 0.1781], ["Ga", 0.0, 0.5, 0.2194], ["Ga", 0.1667, 0.8333, 0.2194], ["Ga", 0.0, 0.0, 0.2194], ["Ga", 0.1667, 0.3333, 0.2194], ["Ga", 0.3333, 0.6667, 0.2194], ["Ga", 0.3333, 0.1667, 0.2194], ["Ga", 0.5, 0.5, 0.2194], ["Ga", 0.6667, 0.8333, 0.2194], ["Ga", 0.5, 0.0, 0.2194], ["Ga", 0.6667, 0.3333, 0.2194], ["Ga", 0.8333, 0.6667, 0.2194], ["Ga", 0.8333, 0.1667, 0.2194], ["N", 0.1667, 0.6667, 0.2329], ["N", 0.3333, 1.0, 0.2329], ["N", 0.1667, 0.1667, 0.2329], ["N", 0.3333, 0.5, 0.2329], ["N", 0.5, 0.8333, 0.2329], ["N", 0.5, 0.3333, 0.2329], ["N", 0.6667, 0.6667, 0.2329], ["N", 0.8333, 1.0, 0.2329], ["N", 0.6667, 0.1667, 0.2329], ["N", 0.8333, 0.5, 0.2329], ["N", 0.0, 0.8333, 0.2329], ["N", 1.0, 0.3333, 0.2329], ["H", 0.3333, 1.0, 0.2545], ["H", 0.1667, 0.1667, 0.2545], ["H", 0.3333, 0.5, 0.2545], ["H", 0.5, 0.8333, 0.2545], ["H", 0.6667, 0.6667, 0.2545], ["H", 0.6667, 0.1667, 0.2545], ["H", 0.8333, 0.5, 0.2545], ["H", 0.0, 0.8333, 0.2545], ["H", 1.0, 0.3333, 0.2545], ["O", 0.2695, 0.2123, 0.6571], ["Si", 0.6249, 0.2301, 0.7969], ["O", 0.8987, 0.8485, 0.6754], ["O", 0.161, 0.2244, 0.8116], ["O", 0.8459, 0.6783, 0.8739], ["O", 0.3338, 0.3092, 0.7077], ["O", 0.5004, 0.2592, 0.6797], ["Si", 0.6134, 0.9021, 0.9407], ["O", 0.4523, 0.4825, 0.6283], ["O", 0.0937, 0.9074, 0.8838], ["O", 0.3581, 0.8676, 0.7381], ["O", 0.7015, 0.9742, 0.9125], ["O", 0.0844, 0.4564, 0.8812], ["O", 0.2278, 0.4589, 0.8378], ["O", 0.4236, 0.8748, 0.8958], ["O", 0.9019, 0.4682, 0.7274], ["Si", 0.2114, 0.2632, 0.7794], ["Si", 0.2252, 0.0092, 0.9039], ["O", 0.877, 0.8478, 0.9163], ["P", 0.3323, 0.502, 0.6387], ["O", 0.1978, 0.806, 0.6323], ["Si", 0.3404, 0.7796, 0.7673], ["Si", 0.3335, 0.8805, 0.6525], ["O", 0.3137, 0.471, 0.6713], ["O", 0.423, 0.3494, 0.9242], ["O", 0.4441, 0.9579, 0.8444], ["O", 0.6772, 0.0101, 0.7464], ["P", 0.6975, 0.566, 0.6938], ["O", 0.6973, 0.1619, 0.815], ["Si", 0.2604, 0.2722, 0.9328], ["O", 0.475, 0.9469, 0.6337], ["O", 0.7243, 0.8359, 0.6316], ["O", 0.4466, 0.1893, 0.7313], ["O", 0.6173, 0.3549, 0.8136], ["Si", 0.5808, 0.6763, 0.8343], ["Si", 0.0642, 0.9821, 0.7583], ["O", 0.1178, 0.4354, 0.722], ["O", 0.0716, 0.2277, 0.6803], ["Si", 0.223, 0.5574, 0.8628], ["O", 0.3188, 0.8262, 0.7986], ["O", 0.0932, 0.1421, 0.7593], ["O", 0.7814, 0.6799, 0.7163], ["Si", 0.4392, 0.8582, 0.7088], ["O", 0.7303, 0.7632, 0.8184], ["O", 0.717, 0.8637, 0.96], ["O", 0.1937, 0.121, 0.9183], ["Si", 0.9529, 0.7801, 0.8973], ["O", 0.8449, 0.2344, 0.7251], ["O", 0.8197, 0.0161, 0.8024], ["Si", 0.8657, 0.8499, 0.7081], ["O", 0.7793, 0.9275, 0.7136], ["O", 0.2579, 0.2703, 0.9677], ["O", 0.6351, 0.3689, 0.9577], ["O", 0.003, 0.915, 0.7279], ["Si", 0.1397, 0.4674, 0.7562], ["O", 0.3575, 0.2657, 0.7743], ["P", 0.4684, 0.2973, 0.7085], ["O", 0.8963, 0.2188, 0.9004], ["O", 0.0998, 0.7227, 0.9686], ["Si", 0.8644, 0.8409, 0.6421], ["O", 0.1036, 0.2338, 0.8686], ["Si", 0.8279, 0.5291, 0.6426], ["Si", 0.3689, 0.7237, 0.9099], ["Si", 0.0619, 0.3085, 0.8939], ["O", 0.9091, 0.1955, 0.6307], ["O", 0.3203, 0.0063, 0.6688], ["O", 0.8333, 0.7073, 0.9634], ["Si", 0.6073, 0.8406, 0.7491], ["O", 0.5712, 0.9945, 0.96], ["O", 0.388, 0.2598, 0.8401], ["Si", 0.9678, 0.3922, 0.7077], ["O", 0.6054, 0.4348, 0.7162], ["O", 0.8039, 0.1051, 0.6805], ["O", 0.6636, 0.5475, 0.9139], ["O", 0.2226, 0.6733, 0.9255], ["Si", 0.8494, 0.343, 0.7514], ["O", 0.2369, 0.4134, 0.7697], ["Si", 0.5696, 0.4529, 0.9408], ["O", 0.4843, 0.7477, 0.9335], ["Si", 0.8072, 0.8693, 0.7926], ["O", 0.3524, 0.6447, 0.6312], ["O", 0.5176, 0.5132, 0.8227], ["O", 0.0039, 0.9669, 0.6289], ["O", 0.4832, 0.7766, 0.7727], ["O", 0.1731, 0.5052, 0.9765], ["O", 0.9625, 0.8956, 0.7845], ["Si", 0.7309, 0.0521, 0.7118], ["O", 0.1614, 0.3328, 0.9211], ["P", 0.5237, 0.3828, 0.835], ["O", 0.219, 0.9978, 0.7617], ["O", 0.1895, 0.3844, 0.6278], ["Si", 0.2378, 0.3032, 0.6788], ["O", 0.6043, 0.5882, 0.6757], ["O", 0.2352, 0.6944, 0.8476], ["O", 0.4758, 0.1154, 0.7837], ["Si", 0.7518, 0.0926, 0.8881], ["O", 0.6863, 0.4045, 0.6302], ["O", 0.2322, 0.9163, 0.9302], ["Si", 0.3792, 0.1572, 0.6554], ["O", 0.9626, 0.5257, 0.6315], ["O", 0.9544, 0.3725, 0.6748], ["Si", 0.3717, 0.1353, 0.7632], ["Si", 0.811, 0.1187, 0.8255], ["O", 0.3491, 0.6115, 0.8858], ["O", 0.7185, 0.8038, 0.7637], ["Si", 0.6809, 0.5814, 0.8807], ["Si", 0.4652, 0.0114, 0.8769], ["O", 0.6266, 0.1276, 0.8836], ["O", 0.5333, 0.5412, 0.9629], ["O", 0.7725, 0.0444, 0.8566], ["O", 0.997, 0.6883, 0.9169], ["O", 0.4802, 0.7428, 0.8299], ["Si", 0.8609, 0.8508, 0.95], ["O", 0.9598, 0.2613, 0.8282], ["O", 0.3399, 0.7954, 0.6812], ["O", 0.4318, 0.1748, 0.624], ["O", 0.5715, 0.0098, 0.7008], ["O", 0.2032, 0.6288, 0.7622], ["Si", 0.9345, 0.2196, 0.6634], ["Si", 0.116, 0.292, 0.8366], ["O", 0.3679, 0.0744, 0.886], ["O", 0.9836, 0.3785, 0.7706], ["O", 0.7157, 0.3085, 0.7688], ["O", 0.6075, 0.6657, 0.8678], ["O", 0.6217, 0.4389, 0.8616], ["O", 0.8472, 0.6839, 0.6309], ["Si", 0.1372, 0.7485, 0.9357], ["Si", 0.3722, 0.8059, 0.8293], ["O", 0.8034, 0.5337, 0.6779], ["O", 0.5104, 0.7663, 0.7205], ["O", 0.9875, 0.9891, 0.9638]]}, "structure_after_r2scan": {"lattice_angstrom": [[9.567, 5.524, 0.0], [-9.567, 5.524, 0.0], [0.0, 0.0, 47.346]], "sites_fractional": [["Ga", 0.9967, 0.5026, 0.5943], ["Ga", 0.1704, 0.8294, 0.5944], ["Ga", 0.0031, 0.9993, 0.5918], ["Ga", 0.1659, 0.3361, 0.5895], ["Ga", 0.3361, 0.6672, 0.5916], ["Ga", 0.3403, 0.1666, 0.5906], ["Ga", 0.498, 0.4978, 0.5903], ["Ga", 0.6722, 0.8351, 0.5943], ["Ga", 0.4963, 0.9961, 0.5964], ["Ga", 0.6645, 0.3366, 0.5936], ["Ga", 0.835, 0.6674, 0.5893], ["Ga", 0.8396, 0.1693, 0.5946], ["N", 0.1668, 0.6625, 0.5795], ["N", 0.3334, 0.9952, 0.5789], ["N", 0.1704, 0.168, 0.5798], ["N", 0.3343, 0.5017, 0.5767], ["N", 0.5052, 0.8344, 0.5803], ["N", 0.5023, 0.3355, 0.5775], ["N", 0.6664, 0.6664, 0.579], ["N", 0.8365, 0.0032, 0.5793], ["N", 0.6667, 0.1661, 0.5827], ["N", 0.8327, 0.5, 0.5779], ["N", 0.0056, 0.8319, 0.5786], ["N", 0.9983, 0.3371, 0.5791], ["Ga", 0.1661, 0.6657, 0.5383], ["Ga", 0.3334, 0.9981, 0.5381], ["Ga", 0.1673, 0.1666, 0.5378], ["Ga", 0.3337, 0.5009, 0.5366], ["Ga", 0.5013, 0.8341, 0.5387], ["Ga", 0.5011, 0.334, 0.5371], ["Ga", 0.6663, 0.6671, 0.5376], ["Ga", 0.8333, 0.0007, 0.5382], ["Ga", 0.6662, 0.1661, 0.5396], ["Ga", 0.8334, 0.4995, 0.5374], ["Ga", 0.002, 0.8333, 0.5377], ["Ga", 0.9987, 0.3343, 0.538], ["N", 0.0, 0.5, 0.5242], ["N", 0.1667, 0.8333, 0.5242], ["N", 0.0, 0.0, 0.5242], ["N", 0.1667, 0.3333, 0.5242], ["N", 0.3333, 0.6667, 0.5242], ["N", 0.3333, 0.1667, 0.5242], ["N", 0.5, 0.5, 0.5242], ["N", 0.6667, 0.8333, 0.5242], ["N", 0.5, 0.0, 0.5242], ["N", 0.6667, 0.3333, 0.5242], ["N", 0.8333, 0.6667, 0.5242], ["N", 0.8333, 0.1667, 0.5242], ["Ga", 0.0, 0.5, 0.4829], ["Ga", 0.1667, 0.8333, 0.4829], ["Ga", 0.0, 0.0, 0.4829], ["Ga", 0.1667, 0.3333, 0.4829], ["Ga", 0.3333, 0.6667, 0.4829], ["Ga", 0.3333, 0.1667, 0.4829], ["Ga", 0.5, 0.5, 0.4829], ["Ga", 0.6667, 0.8333, 0.4829], ["Ga", 0.5, 0.0, 0.4829], ["Ga", 0.6667, 0.3333, 0.4829], ["Ga", 0.8333, 0.6667, 0.4829], ["Ga", 0.8333, 0.1667, 0.4829], ["N", 0.1667, 0.6667, 0.4694], ["N", 0.3333, 1.0, 0.4694], ["N", 0.1667, 0.1667, 0.4694], ["N", 0.3333, 0.5, 0.4694], ["N", 0.5, 0.8333, 0.4694], ["N", 0.5, 0.3333, 0.4694], ["N", 0.6667, 0.6667, 0.4694], ["N", 0.8333, 1.0, 0.4694], ["N", 0.6667, 0.1667, 0.4694], ["N", 0.8333, 0.5, 0.4694], ["N", 0.0, 0.8333, 0.4694], ["N", 1.0, 0.3333, 0.4694], ["Ga", 0.1667, 0.6667, 0.428], ["Ga", 0.3333, 1.0, 0.428], ["Ga", 0.1667, 0.1667, 0.428], ["Ga", 0.3333, 0.5, 0.428], ["Ga", 0.5, 0.8333, 0.428], ["Ga", 0.5, 0.3333, 0.428], ["Ga", 0.6667, 0.6667, 0.428], ["Ga", 0.8333, 1.0, 0.428], ["Ga", 0.6667, 0.1667, 0.428], ["Ga", 0.8333, 0.5, 0.428], ["Ga", 0.0, 0.8333, 0.428], ["Ga", 1.0, 0.3333, 0.428], ["N", 0.0, 0.5, 0.4145], ["N", 0.1667, 0.8333, 0.4145], ["N", 0.0, 0.0, 0.4145], ["N", 0.1667, 0.3333, 0.4145], ["N", 0.3333, 0.6667, 0.4145], ["N", 0.3333, 0.1667, 0.4145], ["N", 0.5, 0.5, 0.4145], ["N", 0.6667, 0.8333, 0.4145], ["N", 0.5, 0.0, 0.4145], ["N", 0.6667, 0.3333, 0.4145], ["N", 0.8333, 0.6667, 0.4145], ["N", 0.8333, 0.1667, 0.4145], ["Ga", 0.0, 0.5, 0.3732], ["Ga", 0.1667, 0.8333, 0.3732], ["Ga", 0.0, 0.0, 0.3732], ["Ga", 0.1667, 0.3333, 0.3732], ["Ga", 0.3333, 0.6667, 0.3732], ["Ga", 0.3333, 0.1667, 0.3732], ["Ga", 0.5, 0.5, 0.3732], ["Ga", 0.6667, 0.8333, 0.3732], ["Ga", 0.5, 0.0, 0.3732], ["Ga", 0.6667, 0.3333, 0.3732], ["Ga", 0.8333, 0.6667, 0.3732], ["Ga", 0.8333, 0.1667, 0.3732], ["N", 0.1667, 0.6667, 0.3597], ["N", 0.3333, 1.0, 0.3597], ["N", 0.1667, 0.1667, 0.3597], ["N", 0.3333, 0.5, 0.3597], ["N", 0.5, 0.8333, 0.3597], ["N", 0.5, 0.3333, 0.3597], ["N", 0.6667, 0.6667, 0.3597], ["N", 0.8333, 1.0, 0.3597], ["N", 0.6667, 0.1667, 0.3597], ["N", 0.8333, 0.5, 0.3597], ["N", 0.0, 0.8333, 0.3597], ["N", 1.0, 0.3333, 0.3597], ["H", 0.3333, 1.0, 0.3381], ["H", 0.1667, 0.1667, 0.3381], ["H", 0.3333, 0.5, 0.3381], ["H", 0.5, 0.8333, 0.3381], ["H", 0.6667, 0.6667, 0.3381], ["H", 0.6667, 0.1667, 0.3381], ["H", 0.8333, 0.5, 0.3381], ["H", 0.0, 0.8333, 0.3381], ["H", 1.0, 0.3333, 0.3381], ["Ga", 0.0253, 0.5118, 0.998], ["Ga", 0.1611, 0.8274, 0.0014], ["Ga", 0.9997, 0.0023, 0.0018], ["Ga", 0.175, 0.3467, 0.9959], ["Ga", 0.3155, 0.6457, 0.0007], ["Ga", 0.3223, 0.1788, 0.0001], ["Ga", 0.5052, 0.5054, 0.0008], ["Ga", 0.6646, 0.8282, 0.0015], ["Ga", 0.5013, 0.996, 0.9964], ["Ga", 0.6626, 0.3416, 0.9954], ["Ga", 0.8392, 0.6705, 0.0002], ["Ga", 0.8293, 0.1668, 0.0067], ["N", 0.1723, 0.6738, 0.0174], ["N", 0.3334, 0.0055, 0.0084], ["N", 0.1583, 0.168, 0.0154], ["N", 0.3399, 0.497, 0.0152], ["N", 0.4926, 0.8247, 0.0112], ["N", 0.4981, 0.3331, 0.0131], ["N", 0.6718, 0.6691, 0.015], ["N", 0.827, 0.9981, 0.0144], ["N", 0.661, 0.1699, 0.011], ["N", 0.8402, 0.4995, 0.01], ["N", 0.0018, 0.8369, 0.015], ["N", 0.9975, 0.3296, 0.0131], ["Ga", 0.1672, 0.667, 0.0566], ["Ga", 0.333, 0.0008, 0.0533], ["Ga", 0.1656, 0.1675, 0.0553], ["Ga", 0.3338, 0.499, 0.0552], ["Ga", 0.4976, 0.8309, 0.0538], ["Ga", 0.4999, 0.3337, 0.0544], ["Ga", 0.6671, 0.6665, 0.0554], ["Ga", 0.833, 0.9987, 0.0558], ["Ga", 0.6639, 0.1679, 0.0543], ["Ga", 0.835, 0.4996, 0.0529], ["Ga", 0.0, 0.8333, 0.0553], ["Ga", 0.0026, 0.3349, 0.0547], ["N", 0.0, 0.5, 0.0684], ["N", 0.1667, 0.8333, 0.0684], ["N", 0.0, 0.0, 0.0684], ["N", 0.1667, 0.3333, 0.0684], ["N", 0.3333, 0.6667, 0.0684], ["N", 0.3333, 0.1667, 0.0684], ["N", 0.5, 0.5, 0.0684], ["N", 0.6667, 0.8333, 0.0684], ["N", 0.5, 0.0, 0.0684], ["N", 0.6667, 0.3333, 0.0684], ["N", 0.8333, 0.6667, 0.0684], ["N", 0.8333, 0.1667, 0.0684], ["Ga", 0.0, 0.5, 0.1097], ["Ga", 0.1667, 0.8333, 0.1097], ["Ga", 0.0, 0.0, 0.1097], ["Ga", 0.1667, 0.3333, 0.1097], ["Ga", 0.3333, 0.6667, 0.1097], ["Ga", 0.3333, 0.1667, 0.1097], ["Ga", 0.5, 0.5, 0.1097], ["Ga", 0.6667, 0.8333, 0.1097], ["Ga", 0.5, 0.0, 0.1097], ["Ga", 0.6667, 0.3333, 0.1097], ["Ga", 0.8333, 0.6667, 0.1097], ["Ga", 0.8333, 0.1667, 0.1097], ["N", 0.1667, 0.6667, 0.1232], ["N", 0.3333, 1.0, 0.1232], ["N", 0.1667, 0.1667, 0.1232], ["N", 0.3333, 0.5, 0.1232], ["N", 0.5, 0.8333, 0.1232], ["N", 0.5, 0.3333, 0.1232], ["N", 0.6667, 0.6667, 0.1232], ["N", 0.8333, 1.0, 0.1232], ["N", 0.6667, 0.1667, 0.1232], ["N", 0.8333, 0.5, 0.1232], ["N", 0.0, 0.8333, 0.1232], ["N", 1.0, 0.3333, 0.1232], ["Ga", 0.1667, 0.6667, 0.1646], ["Ga", 0.3333, 1.0, 0.1646], ["Ga", 0.1667, 0.1667, 0.1646], ["Ga", 0.3333, 0.5, 0.1646], ["Ga", 0.5, 0.8333, 0.1646], ["Ga", 0.5, 0.3333, 0.1646], ["Ga", 0.6667, 0.6667, 0.1646], ["Ga", 0.8333, 1.0, 0.1646], ["Ga", 0.6667, 0.1667, 0.1646], ["Ga", 0.8333, 0.5, 0.1646], ["Ga", 0.0, 0.8333, 0.1646], ["Ga", 1.0, 0.3333, 0.1646], ["N", 0.0, 0.5, 0.1781], ["N", 0.1667, 0.8333, 0.1781], ["N", 0.0, 0.0, 0.1781], ["N", 0.1667, 0.3333, 0.1781], ["N", 0.3333, 0.6667, 0.1781], ["N", 0.3333, 0.1667, 0.1781], ["N", 0.5, 0.5, 0.1781], ["N", 0.6667, 0.8333, 0.1781], ["N", 0.5, 0.0, 0.1781], ["N", 0.6667, 0.3333, 0.1781], ["N", 0.8333, 0.6667, 0.1781], ["N", 0.8333, 0.1667, 0.1781], ["Ga", 0.0, 0.5, 0.2194], ["Ga", 0.1667, 0.8333, 0.2194], ["Ga", 0.0, 0.0, 0.2194], ["Ga", 0.1667, 0.3333, 0.2194], ["Ga", 0.3333, 0.6667, 0.2194], ["Ga", 0.3333, 0.1667, 0.2194], ["Ga", 0.5, 0.5, 0.2194], ["Ga", 0.6667, 0.8333, 0.2194], ["Ga", 0.5, 0.0, 0.2194], ["Ga", 0.6667, 0.3333, 0.2194], ["Ga", 0.8333, 0.6667, 0.2194], ["Ga", 0.8333, 0.1667, 0.2194], ["N", 0.1667, 0.6667, 0.2329], ["N", 0.3333, 1.0, 0.2329], ["N", 0.1667, 0.1667, 0.2329], ["N", 0.3333, 0.5, 0.2329], ["N", 0.5, 0.8333, 0.2329], ["N", 0.5, 0.3333, 0.2329], ["N", 0.6667, 0.6667, 0.2329], ["N", 0.8333, 1.0, 0.2329], ["N", 0.6667, 0.1667, 0.2329], ["N", 0.8333, 0.5, 0.2329], ["N", 0.0, 0.8333, 0.2329], ["N", 1.0, 0.3333, 0.2329], ["H", 0.3333, 1.0, 0.2545], ["H", 0.1667, 0.1667, 0.2545], ["H", 0.3333, 0.5, 0.2545], ["H", 0.5, 0.8333, 0.2545], ["H", 0.6667, 0.6667, 0.2545], ["H", 0.6667, 0.1667, 0.2545], ["H", 0.8333, 0.5, 0.2545], ["H", 0.0, 0.8333, 0.2545], ["H", 1.0, 0.3333, 0.2545], ["O", 0.2497, 0.1988, 0.6596], ["Si", 0.6067, 0.2238, 0.7986], ["O", 0.8885, 0.8447, 0.6759], ["O", 0.1418, 0.2171, 0.8119], ["O", 0.8328, 0.6718, 0.8742], ["O", 0.322, 0.307, 0.7089], ["O", 0.4839, 0.2504, 0.6809], ["Si", 0.6016, 0.8947, 0.9408], ["O", 0.4468, 0.4763, 0.6285], ["O", 0.0816, 0.901, 0.884], ["O", 0.3434, 0.8542, 0.7382], ["O", 0.69, 0.9674, 0.9127], ["O", 0.0699, 0.4522, 0.8814], ["O", 0.2105, 0.4542, 0.8377], ["O", 0.412, 0.8691, 0.8963], ["O", 0.8781, 0.459, 0.7286], ["Si", 0.1923, 0.256, 0.7797], ["Si", 0.2119, 0.0043, 0.9043], ["O", 0.8655, 0.8436, 0.9163], ["P", 0.3268, 0.4959, 0.6387], ["O", 0.1957, 0.8029, 0.6318], ["Si", 0.3243, 0.77, 0.7679], ["Si", 0.3294, 0.8769, 0.6524], ["O", 0.3072, 0.4661, 0.6714], ["O", 0.4123, 0.3458, 0.9239], ["O", 0.4318, 0.9549, 0.8452], ["O", 0.6615, 0.9986, 0.7479], ["P", 0.6859, 0.5596, 0.694], ["O", 0.6803, 0.1553, 0.8161], ["Si", 0.2496, 0.2691, 0.9327], ["O", 0.4715, 0.9472, 0.6339], ["O", 0.7185, 0.8323, 0.6315], ["O", 0.4329, 0.1854, 0.7327], ["O", 0.5971, 0.3466, 0.8156], ["Si", 0.5682, 0.6728, 0.8356], ["Si", 0.0497, 0.9744, 0.7591], ["O", 0.0971, 0.4323, 0.7232], ["O", 0.0602, 0.2312, 0.6816], ["Si", 0.2082, 0.5528, 0.8629], ["O", 0.3108, 0.8243, 0.7991], ["O", 0.0766, 0.134, 0.7594], ["O", 0.7685, 0.674, 0.7166], ["Si", 0.4292, 0.85, 0.7091], ["O", 0.7172, 0.7577, 0.8196], ["O", 0.7069, 0.8587, 0.9601], ["O", 0.1813, 0.1178, 0.918], ["Si", 0.9402, 0.7743, 0.8976], ["O", 0.8256, 0.2265, 0.7268], ["O", 0.802, 0.0089, 0.8031], ["Si", 0.8554, 0.8441, 0.7086], ["O", 0.7745, 0.926, 0.7152], ["O", 0.2486, 0.2672, 0.9673], ["O", 0.6231, 0.3618, 0.9579], ["O", 0.9916, 0.9043, 0.7288], ["Si", 0.1188, 0.4611, 0.7575], ["O", 0.3399, 0.2608, 0.7751], ["P", 0.4549, 0.2922, 0.7096], ["O", 0.8837, 0.2143, 0.9013], ["O", 0.091, 0.7174, 0.969], ["Si", 0.8578, 0.837, 0.6424], ["O", 0.0884, 0.2297, 0.8689], ["Si", 0.8215, 0.5251, 0.643], ["Si", 0.3564, 0.7173, 0.9101], ["Si", 0.0489, 0.305, 0.8943], ["O", 0.8976, 0.193, 0.6318], ["O", 0.3101, 0.9977, 0.6693], ["O", 0.8268, 0.7054, 0.9635], ["Si", 0.591, 0.829, 0.7503], ["O", 0.5579, 0.9869, 0.9598], ["O", 0.3678, 0.2575, 0.842], ["Si", 0.9457, 0.3842, 0.7091], ["O", 0.5937, 0.429, 0.7167], ["O", 0.7925, 0.0991, 0.682], ["O", 0.654, 0.544, 0.9148], ["O", 0.21, 0.6689, 0.9254], ["Si", 0.8287, 0.3361, 0.7529], ["O", 0.2164, 0.4056, 0.7701], ["Si", 0.5582, 0.4465, 0.9412], ["O", 0.4727, 0.7403, 0.9334], ["Si", 0.7927, 0.863, 0.7936], ["O", 0.347, 0.6387, 0.6311], ["O", 0.503, 0.5093, 0.8241], ["O", 0.9978, 0.9624, 0.6292], ["O", 0.4627, 0.7582, 0.7728], ["O", 0.1719, 0.5058, 0.9762], ["O", 0.9479, 0.8901, 0.7854], ["Si", 0.719, 0.0448, 0.7134], ["O", 0.1506, 0.3303, 0.921], ["P", 0.5052, 0.3777, 0.8368], ["O", 0.205, 0.9919, 0.7627], ["O", 0.1847, 0.3782, 0.6278], ["Si", 0.2256, 0.2995, 0.6798], ["O", 0.593, 0.5813, 0.6758], ["O", 0.2221, 0.6912, 0.848], ["O", 0.4581, 0.1098, 0.7852], ["Si", 0.7394, 0.0878, 0.8889], ["O", 0.6814, 0.4001, 0.6302], ["O", 0.2173, 0.9114, 0.9307], ["Si", 0.3629, 0.1486, 0.6565], ["O", 0.9572, 0.523, 0.6319], ["O", 0.9322, 0.3655, 0.6762], ["Si", 0.356, 0.1311, 0.7644], ["Si", 0.7949, 0.1126, 0.8262], ["O", 0.3351, 0.6055, 0.8858], ["O", 0.7025, 0.7938, 0.7651], ["Si", 0.6681, 0.577, 0.8817], ["Si", 0.4531, 0.0068, 0.8779], ["O", 0.6142, 0.1233, 0.8848], ["O", 0.523, 0.5353, 0.9633], ["O", 0.7586, 0.039, 0.8574], ["O", 0.9842, 0.6826, 0.9173], ["O", 0.4689, 0.7404, 0.8309], ["Si", 0.8517, 0.8479, 0.9502], ["O", 0.9427, 0.2561, 0.8287], ["O", 0.3353, 0.79, 0.6808], ["O", 0.4168, 0.1723, 0.6253], ["O", 0.5602, 0.0042, 0.7022], ["O", 0.182, 0.622, 0.7643], ["Si", 0.9198, 0.2157, 0.6646], ["Si", 0.0993, 0.2869, 0.8368], ["O", 0.3555, 0.0694, 0.8868], ["O", 0.9634, 0.3724, 0.772], ["O", 0.6963, 0.3036, 0.7705], ["O", 0.5956, 0.6628, 0.8691], ["O", 0.6036, 0.4326, 0.8632], ["O", 0.8414, 0.6802, 0.6314], ["Si", 0.1245, 0.7432, 0.936], ["Si", 0.3605, 0.803, 0.83], ["O", 0.7929, 0.5284, 0.6783], ["O", 0.5022, 0.7596, 0.7207], ["O", 0.9785, 0.9871, 0.9635]]}, "definitions": "The barrier for holes is the channel's valence edge less the insulator's, and that for electrons is the insulator's conduction edge less the channel's. By our own rule, the glass's valence edge passes over one filled level for every 20 anions, which in oxides usually puts it 0.2 to 0.7 eV under the highest, and with nitrogen can put it further. Its conduction edge passes over up to as many empty levels that are spread over fewer than ten atoms.", "run_times": ["r²SCAN and HSE06 on the channel's crystal (4 atoms): 11 s on 16 vCPUs (Intel Xeon).", "melt, quench and vibrations of the glass with PET-MAD, 6 runs (116 atoms): 1,612 to 3,331 s each on 4 vCPUs (AMD EPYC, Intel Xeon).", "r²SCAN relaxation of the glass in the DFT code, 6 runs (116 atoms): 200 to 483 s each on 16 vCPUs (AMD EPYC).", "levels of the glass in the DFT code, once with HSE06 and twice with dielectric-dependent PBE0, 6 runs (116 atoms): 255 to 432 s each on 16 vCPUs (AMD EPYC, Intel Xeon).", "melt and quench of the insulator on the channel with PET-MAD, 10 runs (299 atoms): 1,452 to 3,161 s each on 16 vCPUs (AMD EPYC).", "r²SCAN relaxation of the stack in the DFT code, 10 runs (389 atoms): 347 to 1,696 s each on 16 vCPUs (AMD EPYC, Intel Xeon)."]}